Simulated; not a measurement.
{"formula": "BaSrV4N8", "space_group": "P-31m", "property": "band gap", "method": {"name": "HSE06, without phonons or spin–orbit coupling, but for the values that name the coupling", "program": "dft", "known_error": "In our tests on 150 semiconductors to which it gave 1 to 4 eV, HSE06 missed the measured gap by 0.3 eV on average, and was up to about 1 eV too narrow in ionic ones."}, "notes": ["HSE06's band edges were sought on its k-mesh, at points where the ground state's bands lie at or near their edges, and where its own levels pointed to a narrower gap. So a place that symmetry doesn't fix is usually taken from those bands, and is only rough.", "Coordinates of k are in the reciprocal axes of the conventional cell."], "structure": {"cell": {"a": 5.441, "c": 8.06}, "sites": [["Ba", "1a", 0, 0, 0], ["Sr", "1b", 0, 0, 0.5], ["V", "4h", "1/3", "2/3", 0.2211], ["N", "2c", "1/3", "2/3", 0], ["N", "6k", 0.3668, 0, 0.2833]], "relaxed_in": "r²SCAN", "starting_structure": "a calculated one, made by putting other elements into a structure from the Materials Project or the Crystallography Open Database and relaxing it with the learned potential PET-OMat"}, "values": {"band_gap_eV": 2.27, "gap_type": "indirect", "valence_top_at": "L", "conduction_bottom_at": "near k = (0.25, 0.25, 0)", "least_direct_gap_eV": 2.36, "least_direct_gap_at": "M", "band_gap_with_spin_orbit_eV": 2.27}, "ground_state": {"method": "r²SCAN", "program": "dft", "energy_above_hull_meV_per_atom": 0, "band_gap_eV": 1.6, "magnetic_order": "none"}, "notes_on_the_results": {"notes": ["Spin–orbit coupling doesn't change the gap in r²SCAN on this structure, and so is taken not to change HSE06's."]}, "run_times": {"this_property": ["HSE06 single point with band energies (14 atoms, 48 k-points, bands at 4 k-points): 25 s on 16 vCPUs (AMD EPYC).", "r²SCAN+SOC single point with band energies (14 atoms, 48 k-points, with a search for the band edges over many further k-points): 17 s on 16 vCPUs (AMD EPYC).", "Together these used 11 vCPU-minutes.", "Of these, the runs added for a study of the band edges with spin–orbit coupling (methods run: r²SCAN+SOC) used 4.5 vCPU-minutes.", "A calculation may also rest on runs that weren't added for it."]}}